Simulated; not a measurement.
{"formula": "Hf2Pt2InSb", "space_group": "I-42d", "property": "surface energy and band edges", "of": {"face": "(1 1 2)", "terminations": ["2 Hf, with 2 Pt at 0.92 Å beneath it as cut", "InSb, with 2 Pt at 0.92 Å beneath it as cut"]}, "method": {"name": "r²SCAN on a slab, with HSE06 for the band edges that are marked so", "program": "dft", "known_error": "In our tests on ten faces, ionisation energies were on average 0.4 eV off in HSE06 and 0.8 in r²SCAN, and up to 1.1 and 1.7 too low (MgO), and seven faces' affinities 0.3 and 0.4 eV off on average, and up to 0.9 and 1.2; the surface energy is untested."}, "notes": ["The band edges given are the crystal's own.", "The surface stress is rough: in our test on one face of a metal, it went from 0.8 to 1.9 N/m with the mesh and the thickness.", "The cut breaks 8.6 Hf–In (3.12 to 3.17 Å), 8.6 Hf–Sb (3.17 to 3.24 Å), 5.7 Hf–Pt (2.73 to 2.77 Å), 2.9 Pt–In (2.77 Å) and 2.9 Pt–Sb (2.73 Å) bonds per nm², for the two new faces together.", "The slab's two sides differ, so its energy and stress are their means, and any pair of numbers is in the order of the terminations.", "The slab is bare and stoichiometric. A learned potential (PET-OMat) chose its cut and starting positions, from which r²SCAN relaxed it, with its middle held. A reconstruction may have been missed.", "The values leave out spin–orbit coupling.", "The remaining notes are on the crystal's structure and ground state.", "In an intermetallic compound, boride, carbide or silicide of a transition metal, the gap in r²SCAN can be too wide as well as too narrow."], "caution": "Some of these results are doubtful; see the notes after them.", "values": {"mean_surface_energy_J_per_m2": 1.66, "ionisation_energy_eV": [3.7, 4.73], "electron_affinity_eV": [2.68, 3.71], "ionisation_energy_hse06_eV": [3.83, 4.78], "electron_affinity_hse06_eV": [2.65, 3.6], "work_function_eV": [3.5, 4.53], "mean_tensile_surface_stress_averaged_over_directions_N_per_m": 0.8, "outer_atoms_move_out_from_slab_middle_A": [{"Hf": -0.13}, {"In": -0.19, "Sb": -0.12}]}, "structure": {"cell": {"a": 6.342, "c": 12.727}, "sites": [["Hf", "8c", 0, 0, 0.2451], ["Pt", "8d", 0.2553, 0.25, 0.125], ["In", "4a", 0, 0, 0], ["Sb", "4b", 0, 0, 0.5]], "relaxed_in": "r²SCAN", "starting_structure": "a calculated one from the Open Quantum Materials Database", "slab": {"atoms": 60, "thickness_A": 18.3, "surface_cell": {"a": 7.78, "b": 8.97, "gamma": 90.0}}}, "ground_state": {"method": "r²SCAN", "program": "dft", "energy_above_hull_meV_per_atom": 0, "magnetic_order": "none"}, "notes_on_the_results": {"notes": ["The slab has no gap, because its faces have states of their own or charge passes between them. Moments or a larger reconstruction could open a gap and lower the energy.", "HSE06 was run on a mesh that is coarse for a slab with no gap, so its band edges are less sure."]}, "run_times": {"this_property": ["The learned potential PET-OMat, first guess at the structure, which DFT may not use (12 atoms): 13 s on 4 vCPUs (Intel Xeon).", "The learned potential PET-OMat, screening and relaxations of candidate slabs, 3 runs (at most 128 atoms): from 37 s (1 face) to 2.8 min (13 faces) on 16 vCPUs, summing to 4.1 min.", "r²SCAN single point, 19 runs: from 22 s (36 atoms, 9 k-points, cell with vacuum) to 2.7 min (60 atoms, 49 k-points, cell with vacuum) on 16 vCPUs (AMD EPYC), summing to 20 min.", "r²SCAN single point, 9 runs: from 12 s (12 atoms, 4×4×4 k-mesh) to 89 s (24 atoms, 60 k-points) on 4 vCPUs, summing to 7.2 min.", "r²SCAN relaxation in a fixed cell, 12 runs (cell with vacuum): from 22 s (24 atoms, 9 k-points, 6 steps) to 2.9 min (60 atoms, 25 k-points, 4 steps) on 16 vCPUs (AMD EPYC), summing to 13 min.", "HSE06 single point with band energies (12 atoms, 75 k-points, bands at 2 k-points): 63 s on 16 vCPUs (AMD EPYC).", "r²SCAN single point with band energies, 2 runs (12 atoms, bands at 1 k-point): 10 s (32 k-points) and 15 s (75 k-points) on 4 vCPUs (AMD EPYC).", "r²SCAN single point with band energies, 3 runs (cell with vacuum): from 67 s (36 atoms, 25 k-points, bands at 16 k-points) to 3.2 min (72 atoms, 10 k-points, bands at 14 k-points) on 16 vCPUs (AMD EPYC), summing to 6.3 min.", "HSE06 single point, 5 runs (cell with vacuum): from 68 s (24 atoms, 9 k-points) to 4.8 min (48 atoms, 6 k-points) on 16 vCPUs (AMD EPYC), summing to 14 min.", "Together these used 16 vCPU-hours.", "These runs were for 5 cuts of its faces together."]}}